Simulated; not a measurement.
{"formula": "LaMoFe11", "space_group": "Imm2", "property": "orbital make-up of the electronic states", "method": {"name": "r²SCAN, with Löwdin's projections of the states", "program": "our DFT code", "known_error": "In our tests on 61 crystals, our DFT code and VASP agreed within 0.05 eV on a centre and 1 point on a share nine times in ten, but another choice of orbitals often changes a share by 10 to 60% of itself, and typically moves a centre by 0.1 eV, or by 0.3 for an early metal's d and 0.7 for a metal's p."}, "notes": ["Our DFT code projects the states on free atoms' orbitals, made orthogonal by Löwdin's method, and our own script averages over energy, so counts and shares are approximate.", "A shell's centre is the mean energy of the middle 80% of its filled states, over all its element's atoms, and its marks are the means around their 10% and 90% points. Its count includes its share of the bonds, so a formally empty shell has one too.", "Energies are from the Fermi level, and states are counted down to −12 eV, or −17 for La 5d and Mo 4d. A shell may have gaps between its marks, so its centre is a mean and needn't be a level. Weight in a distant band can pull a mark far out, and the centre too.", "Densities of states are of both spins, and are converged to about 5%, except beside narrow peaks and in dips. Those at the Fermi level are averaged over about 0.1 eV, so beside a steep edge they take in its tail.", "The rest of the states lies in shells that aren't named, such as most elements' outer s, or in no orbital, as between the atoms. Most metals' empty p shells aren't projected on, so their neighbours' counts and shares take in part of that weight.", "The d shell of La is wide enough to take in part of the neighbours' states, so its weight in the filled states and at the Fermi level can be too high.", "The f shell of La is empty in the free atom, so its count is mixed in from other states, and its weight in the filled states and at the Fermi level depends much on the projection.", "The remaining notes are on the crystal's structure and ground state.", "r²SCAN puts the magnetic metals Cr, Fe and Co too low in energy beside many of their compounds, so one that has been made can seem unstable, most of all where that element is among its competing phases.", "r²SCAN can give a metal moments that are too large, or that the real one lacks, and can choose the wrong order."], "structure": {"cell": {"a": 4.797, "b": 8.664, "c": 8.682}, "sites": [["La", "2a", 0, 0, 0], ["Mo", "2a", 0, 0, 0.3699], ["Fe", "2a", 0, 0, 0.6462], ["Fe", "2b", 0, 0.5, 0.2659], ["Fe", "2b", 0, 0.5, 0.7432], ["Fe", "4d", 0, 0.2764, 0.5088], ["Fe", "4d", 0, 0.3583, 0.008], ["Fe", "8e", 0.2482, 0.2484, 0.7553]], "relaxed_in": "r²SCAN", "starting_structure": "a guess, made by putting other elements into another crystal's structure, and relaxing or resizing it with learned potentials"}, "values": {"filled_shells": {"La 5d": {"electrons_per_atom": 2.7, "centre_eV": -2.4, "lower_mark_eV": -4.9, "upper_mark_eV": -0.6}, "La 4f": {"electrons_per_atom": 0.2, "centre_eV": -1.52, "lower_mark_eV": -3.7, "upper_mark_eV": -0.3}, "Mo 4d": {"electrons_per_atom": 5.4, "centre_eV": -2.75, "lower_mark_eV": -4.6, "upper_mark_eV": -0.5}, "Fe 3d": {"electrons_per_atom": 6.7, "centre_eV": -2.51, "lower_mark_eV": -4.4, "upper_mark_eV": -0.8}}, "states_at_the_fermi_level_per_eV_per_atom": 0.65, "mean_states_per_eV_per_atom_in_ranges_from_the_fermi_level": {"−1.5 to 0 eV": 1.27, "−0.3 to 0 eV": 0.74, "0 to 0.3 eV": 0.64, "0 to 1.5 eV": 0.78}, "shares_at_the_fermi_level_percent": {"Fe 3d": 61, "Mo 4d": 17, "La 5d": 5, "La 4f": 1, "the rest": 16}, "states_at_the_fermi_level_per_eV_per_atom_of_its_element": {"La 5d": 0.45, "La 4f": 0.062, "Mo 4d": 1.41, "Fe 3d": 0.47}}, "ground_state": {"method": "r²SCAN", "program": "our DFT code", "energy_above_hull_meV_per_atom": 111, "magnetic_order": "ferrimagnetic"}, "notes_on_the_results": {"notes": ["Within 1.5 eV of the Fermi level the density of states, per eV and atom and averaged over about 0.1 eV, is highest (1.73) at −1.40 eV. Within 1.5 eV of the Fermi level it is lowest (0.48) at +0.50 eV."]}, "run_times": {"this_property": ["Our DFT code, r²SCAN single point with density of states (13 atoms, 9×9×9 k-mesh, 16×16×16 k-mesh for the density of states, spin-polarised): 8.9 min on 16 vCPUs (Intel Xeon)."]}}